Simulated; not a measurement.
{"formula": "Ba2Pt6GaGe", "space_group": "R-3m", "property": "plasma frequency and Fermi velocity", "method": {"name": "r²SCAN", "program": "The DFT code and BoltzTraP2 26.3.1", "known_error": "In our tests on 28 metals, its plasma frequencies missed the measured ones by 13% in the median and were mostly too high, most of all in the magnets Fe and FeSn, at 1.7 and 2.6 times the measured."}, "notes": ["BoltzTraP2 interpolated the bands from 781 irreducible k-points. The sums over the Fermi surface are at 300 K, without spin–orbit coupling. The plasma frequency is Drude's, unscreened. All electrons are taken to have one mean free path λ, which isn't calculated. Correlations that make electrons heavier are left out."], "structure": {"cell": {"a": 6.732, "c": 16.706}, "sites": [["Ba", "6c", 0, 0, 0.2916], ["Pt", "18h", 0.1334, 0.8666, 0.1204], ["Ga", "3a", 0, 0, 0], ["Ge", "3b", 0, 0, 0.5]], "relaxed_in": "r²SCAN", "starting_structure": "a calculated one from the Alexandria database"}, "values": {"plasma_frequency_eV": 3.33, "rms_fermi_velocity_1e5_m_per_s": 4.47, "resistivity_times_mean_free_path_1e-16_ohm_m2": 23.0, "lowest_plasma_frequency_eV": 1.78, "highest_plasma_frequency_eV": 3.88, "resistivity_times_mean_free_path_along_best_axis_1e-16_ohm_m2": 17.4, "resistivity_times_mean_free_path_along_worst_axis_1e-16_ohm_m2": 62.8}, "ground_state": {"method": "r²SCAN", "program": "dft", "energy_above_hull_meV_per_atom": 37, "magnetic_order": "none"}, "notes_on_the_results": {"notes": ["The plasma frequency is 3.88 eV in the ab plane and 1.78 along c, with a root mean square of 3.33. On their own k-mesh, these sums have 0.46 states per eV and atom at the Fermi level.", "The resistivity times λ is 17.4 × 10⁻¹⁶ Ω m² in the ab plane and 62.8 along c, with a harmonic mean of 23.0."]}, "run_times": {"this_property": ["r²SCAN single point with band energies (10 atoms, 6×6×6 k-mesh, bands at 44 k-points): 15 s on 4 vCPUs (AMD EPYC).", "r²SCAN single point with band energies, 6 runs (10 atoms, 6×6×6 k-mesh): from 11 s (bands at 111 k-points) to 31 s (bands at 781 k-points) on 16 vCPUs (AMD EPYC), summing to 2.1 min.", "BoltzTraP2, band interpolation and Boltzmann transport, 4 runs (10 atoms, 4 bands): from 4 s (44 irreducible k-points) to 9 s (781 irreducible k-points) on 4 vCPUs (AMD EPYC), summing to 22 s.", "Together these used 36 vCPU-minutes."]}}